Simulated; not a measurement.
{"formula": "C3H5NO2SZn", "space_group": "P2_12_12_1", "property": "electronic permittivity and Born charges", "method": {"name": "HSE06 perturbation theory, with the ions held, on the structure from r²SCAN+rVV10", "program": "dft", "known_error": "In our tests of HSE06 on 19 crystals without moments, the electronic permittivity was typically 2% from the measured one, and at worst 35% too low, but no tested crystal was molecular or hydrogen-bonded."}, "notes": ["The indices and the reflectance, at normal incidence, hold well below the gap and above the vibrations, and the polarisability is by Clausius and Mossotti's relation. A single permittivity is a mean over directions, and the single index and the reflectance follow from the mean electronic permittivity. The principal indices are listed lowest first, and the birefringence is their spread.", "Tensors have x along a and y in the plane of a and b, and a Born tensor is that of the atom at its site's listed position, with a row for each direction of the field. An element's sites are numbered in the structure's order.", "The structure's stability wasn't tested in HSE06.", "The remaining notes are on the crystal's structure and ground state.", "The gap in r²SCAN+rVV10 is typically 20 to 30% too narrow, by our tests."], "values": {"electronic_permittivity": 3.09, "refractive_index": 1.76, "principal_refractive_indices": [1.734, 1.757, 1.78], "birefringence": 0.046, "reflectance_below_the_gap": 0.075, "electronic_polarisability_Å3_per_formula_unit": 11.9, "electronic_permittivity_tensor": [[3.09, 0, 0], [0, 3.01, 0], [0, 0, 3.17]], "born_charges_e": [{"site": "N", "mean": -0.86, "tensor": [[-0.89, -0.21, -0.12], [-0.07, -0.72, -0.02], [-0.13, -0.01, -0.98]]}, {"site": "H1", "mean": 0.33, "tensor": [[0.39, -0.05, 0.1], [-0.01, 0.33, 0], [0.02, 0.03, 0.27]]}, {"site": "H2", "mean": 0.04, "tensor": [[0.08, -0.03, -0.02], [-0.05, 0.04, 0.04], [-0.02, 0.06, 0]]}, {"site": "H3", "mean": 0.04, "tensor": [[0.06, 0.04, 0.08], [0.03, 0.1, 0.01], [0.01, 0.05, -0.05]]}, {"site": "H4", "mean": 0.02, "tensor": [[0.05, -0.04, 0.03], [-0.07, 0.14, -0.02], [-0.02, -0.03, -0.12]]}, {"site": "H5", "mean": 0.38, "tensor": [[0.38, 0.04, 0.11], [0.01, 0.45, -0.03], [0.06, -0.09, 0.33]]}, {"site": "Zn", "mean": 1.88, "tensor": [[1.89, 0.33, 0.51], [0.02, 1.79, -0.04], [0.41, -0.15, 1.96]]}, {"site": "C1", "mean": 0.07, "tensor": [[-0.07, -0.1, 0.1], [0.02, -0.09, -0.19], [0.14, -0.28, 0.36]]}, {"site": "C2", "mean": 0.18, "tensor": [[0.39, 0.26, -0.15], [0.25, -0.05, -0.02], [-0.24, -0.11, 0.2]]}, {"site": "C3", "mean": 1.53, "tensor": [[1.73, -0.38, -0.73], [-0.05, 1.52, -0.72], [-0.83, -0.73, 1.34]]}, {"site": "O1", "mean": -1.47, "tensor": [[-1.31, -0.23, 0.43], [-0.09, -1.65, 0.55], [0.39, 0.64, -1.45]]}, {"site": "O2", "mean": -1.32, "tensor": [[-1.68, 0.53, -0.27], [0.17, -1.21, -0.18], [-0.4, -0.13, -1.06]]}, {"site": "S", "mean": -0.82, "tensor": [[-1.0, -0.08, -0.08], [-0.14, -0.66, -0.29], [-0.05, -0.22, -0.8]]}]}, "structure": {"cell": {"a": 5.931, "b": 8.739, "c": 9.35}, "sites": [["N", "4a", 0.1788, 0.2069, 0.24], ["H", "4a", 0.0204, 0.2256, 0.2774], ["H", "4a", 0.1342, 0.3672, 0.7242], ["H", "4a", 0.1936, 0.1933, 0.6341], ["H", "4a", 0.162, 0.8231, 0.9396], ["H", "4a", 0.1891, 0.0916, 0.2251], ["Zn", "4a", 0.2295, 0.3221, 0.0505], ["C", "4a", 0.0815, 0.2487, 0.7105], ["C", "4a", 0.1582, 0.7439, 0.8486], ["C", "4a", 0.2277, 0.5861, 0.9028], ["O", "4a", 0.0966, 0.5228, 0.9941], ["O", "4a", 0.094, 0.4706, 0.358], ["S", "4a", 0.1083, 0.1454, 0.88]], "relaxed_in": "r²SCAN+rVV10", "starting_structure": "a measured one from the Crystallography Open Database"}, "ground_state": {"method": "r²SCAN+rVV10", "program": "dft", "energy_above_hull_meV_per_atom": 161, "magnetic_order": "none"}, "run_times": {"this_property": ["HSE06 single point (52 atoms, 8 k-points): 81 s on 16 vCPUs (Intel Xeon).", "HSE06 DFPT permittivity and Born charges with their ground state (52 atoms, 8 k-points, further k-points of its own for the field's response): 2.1 min on 16 vCPUs (Intel Xeon).", "Together these used 55 vCPU-minutes."]}}